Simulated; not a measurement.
{"formula": "Mg2B2O5", "space_group": "P1", "property": "electric field gradients and quadrupole couplings", "method": {"name": "r²SCAN", "program": "our DFT code", "known_error": "In our tests on 74 crystals, 83 quadrupole couplings of various elements lay typically 10% from the measured ones, and within 25% four times in five, though small ones can be far off."}, "notes": ["The gradients are for atoms at rest. Vzz is the tensor's principal value of largest size. A coupling is the size of eQVzz/h, for the isotope's tabulated quadrupole moment Q (Stone, IAEA, INDC(NDS)-0833, 2021). A site's number counts its element's sites in the structure's order.", "The remaining notes are on the crystal's structure and ground state.", "The gap in r²SCAN is typically 20 to 30% too narrow, by our tests."], "caution": "Some of these results are doubtful; see the notes after them.", "structure": {"cell": {"a": 3.074, "b": 4.927, "c": 6.359, "alpha": 67.92, "beta": 86.48, "gamma": 87.74}, "sites": [["Mg", "1a", 0, 0, 0], ["Mg", "1a", 0.5034, 0.4881, 0.6033], ["B", "1a", 0.5772, 0.4275, 0.0997], ["B", "1a", 0.9459, 0.0459, 0.4913], ["O", "1a", 0.0179, 0.1818, 0.6368], ["O", "1a", 0.4704, 0.3196, 0.9408], ["O", "1a", 0.512, 0.7033, 0.093], ["O", "1a", 0.7994, 0.2089, 0.2742], ["O", "1a", 1.0007, 0.7581, 0.539]], "relaxed_in": "r²SCAN", "starting_structure": "a calculated one from the Alexandria database"}, "values": {"sites": {"Mg1": {"Vzz_1e21_V_per_m2": 2.0, "asymmetry": 0.33, "isotope": "25Mg", "quadrupole_coupling_size_MHz": 9.61, "highest_NQR_line_MHz": 2.82}, "Mg2": {"Vzz_1e21_V_per_m2": 2.14, "asymmetry": 0.55, "isotope": "25Mg", "quadrupole_coupling_size_MHz": 10.3, "highest_NQR_line_MHz": 2.94}, "B1": {"Vzz_1e21_V_per_m2": 2.68, "asymmetry": 0.56, "Vzz_axis": "at 90° to its shortest bond (to O)", "isotope": "11B", "quadrupole_coupling_size_MHz": 2.63, "highest_NQR_line_MHz": 1.38}, "B2": {"Vzz_1e21_V_per_m2": 2.73, "asymmetry": 0.54, "Vzz_axis": "at 89° to its shortest bond (to O)", "isotope": "11B", "quadrupole_coupling_size_MHz": 2.68, "highest_NQR_line_MHz": 1.4}, "O1": {"Vzz_1e21_V_per_m2": -5.72, "asymmetry": 0.76, "isotope": "17O", "quadrupole_coupling_size_MHz": 3.54, "highest_NQR_line_MHz": 0.975}, "O2": {"Vzz_1e21_V_per_m2": -5.93, "asymmetry": 0.99, "isotope": "17O", "quadrupole_coupling_size_MHz": 3.67, "highest_NQR_line_MHz": 0.972}, "O3": {"Vzz_1e21_V_per_m2": -6.42, "asymmetry": 0.76, "isotope": "17O", "quadrupole_coupling_size_MHz": 3.97, "highest_NQR_line_MHz": 1.09}, "O4": {"Vzz_1e21_V_per_m2": 10.5, "asymmetry": 0.79, "isotope": "17O", "quadrupole_coupling_size_MHz": 6.51, "highest_NQR_line_MHz": 1.78}, "O5": {"Vzz_1e21_V_per_m2": -7.2, "asymmetry": 0.47, "isotope": "17O", "quadrupole_coupling_size_MHz": 4.45, "highest_NQR_line_MHz": 1.29}}}, "ground_state": {"method": "r²SCAN", "program": "our DFT code", "energy_above_hull_meV_per_atom": 74, "magnetic_order": "none"}, "repeats": [{"of": "a calculation of field gradients", "report": ["Electric field gradients at B, by VASP in r²SCAN, for the crystal at rest. Vzz is the tensor's principal value of largest size, in 10²¹ V/m², and η its asymmetry. C_Q is the size of eQVzz/h, for ¹¹B, which has spin 3/2 and Q = +40.59 mb. Every atom is held where it was in our DFT code's calculation of the field gradients.", "B1: Vzz = +3.44 at 90° to its shortest bond (to O) and η = 0.56, so ¹¹B has C_Q = 3.38 MHz and its NQR line at 1.78 MHz.", "B2: Vzz = +3.49 at 89° to its shortest bond (to O) and η = 0.53, so ¹¹B has C_Q = 3.42 MHz and its NQR line at 1.79 MHz.", "Of these sites B2 counts, since its gradient is the largest.", "Vzz at other sites: Mg1 +2.22, Mg2 +2.36, O1 −5.78, O2 −5.97 (with η = 0.99, so of unsure sign), O3 −6.45, O4 +10.5, O5 −7.23.", "In our tests in r²SCAN, gradients of over 10²¹ V/m² differed between the two codes by 2.5% in the median, and by 14% or more at one site in ten.", "The number of sites follows from the structure, which the repeat holds, so it isn't checked."]}], "notes_on_the_results": {"notes": ["By Löwdin's projections, B1's p orbital along the axis of Vzz holds 0.52 electrons, and the two across it 0.64 each on average; B2's p orbital along the axis of Vzz holds 0.53 electrons, and the two across it 0.64 each on average. These counts move charge from anions to cations, so they compare only between sites with like neighbours, and to about 0.03 electron. In our tests an imbalance of under 0.2 electron followed the gradient poorly.", "Where the asymmetry is near 1, Vzz's sign and axis say little.", "The remaining notes are on the crystal's structure and ground state.", "The crystal lies 74 meV per atom above another structure of this formula, a measured one (COD 2004240) in space group P2_1/c."]}, "run_times": {"this_property": ["Our DFT code, r²SCAN single point with electric field gradients (9 atoms, 420 k-points): 11 s on 16 vCPUs (Intel Xeon).", "Our DFT code, r²SCAN single point (9 atoms, 420 k-points): 10 s on 16 vCPUs (Intel Xeon).", "Together these used 5.6 vCPU-minutes."]}}